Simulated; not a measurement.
{"step": "CH2CHCHCHO* → CH2CHCHCO* + H*", "face": "Rh(211)", "about": "Part of a network of reactions for the thermal atomic layer deposition of Rh on itself. The slab was cut from the crystal at rev-vdW-DF2's lattice (a = 3.811 Å), and is 8.4 Å thick, with its lowest 50% of atoms held. It has (111) terraces three atoms wide, between (100) steps. In rev-vdW-DF2's tests of this slab with Cl, CO and an adatom, a finer k-mesh than the energies' moved an energy of adsorption by up to 0.02 eV (1.3%), a wider cell (where the site was the same) by 0.006 eV (0.4%), and more held layers by 0.03 eV (1.7%), where the percentages are of those energies' mean size. The clean slab has no moment in rev-vdW-DF2, but r²SCAN+rVV10 has a magnetic state that is 2 meV an atom lower, which isn't used.", "method": "Plane-wave PAW DFT in our DFT code. rev-vdW-DF2 made the structures and vibrations, from starts that learned potentials proposed, and r²SCAN+rVV10, optB88-vdW and RPBE are single points on those structures. optB88-vdW is close kin to rev-vdW-DF2, so their agreement shows little, and RPBE has no dispersion, so it binds large fragments too weakly. A star marks what is adsorbed. Each fragment is alone in its cell on a clean face, where a film that grows is crowded and rough. Energies are electronic, with no zero-point energy unless they say so. The slab is Rh72, with its lowest 36 atoms held, in a cell of 1.07 nm² by 25 Å, with a dipole correction. Its k-mesh is 2×2 shifted for structures and 3×3 for energies, which are extrapolated from a Gaussian smearing of 0.2 eV. Each energy had a search for lower electronic states. rev-vdW-DF2's also tested for a magnet, and the other methods have spin only where it found one. Wavenumbers are with the slab held still, so by the reduced mass the stretch of a bond to one of its atoms is too low, by up to about half where that atom is much the lighter. Reactants and products are each at their lowest found, and apart, from runs that aren't among those timed here. Atoms count as bonded within 1.22 times the sum of their covalent radii plus 0.1 Å, and hollows of different stacking aren't told apart.", "search": "The learned potential PET-MAD began 18 scans and 40 guesses with the bonds half made, and refined the lowest, which it also tried at 24 other places. Another learned potential climbed from 32 copies of the lowest tops. DFT tried 3 of the lowest paths, and a lower one may exist. Moves between sites and conformers are taken to be faster than the step. One calculator jumped between all these structures, which is the likely cause of any warning on its trajectory's energy.", "known_errors": ["Against 15 barriers of small molecules on Ru, Rh, Ir and NiAl, derived from measurements (three are those of functionals that match molecular beams, one of them RPBE), the mean absolute error was 0.41 eV (46% of the mean size) in rev-vdW-DF2, 0.50 (55%) in r²SCAN+rVV10, 0.35 (39%) in optB88-vdW and 0.16 (18%) in RPBE. On average rev-vdW-DF2 put the 7 from the gas 0.56 eV (77%) too low, the 5 splittings on the surface 0.29 eV (31%) too low and the 3 recombinations 0.28 eV (22%) too high. In rev-vdW-DF2, 29 differences between them of over 0.2 eV (0.87 on average) were 58% off, and 86% had the right sign. So rev-vdW-DF2 missed our pass mark (0.2 eV and 25%, with differences under 50% off and 85% right in sign). RPBE met it. Trends between faces are barely tested. No measured case had a halogen, a precursor or a large ligand, or was on Mo or a silicide.", "A random 162 steps were searched again on PET-MAD alone, about three times as hard and from another seed. In rev-vdW-DF2 its top was over 0.1 eV lower (about 14% of a typical barrier) in 24, and that much higher in 11. Only 10 of the lower ones were converged saddles that lead to the products, and those were at most 0.5 eV lower.", "As a test of the program alone, VASP made r²SCAN+rVV10 single points on the same structures for 1099 steps of smaller fragments without spin. Its barriers differed from our DFT code's by a mean 0.004 eV (0.6% of their mean size), and by at most 0.03."], "outcome": "The top is a saddle that was converged on DFT's forces, with a negative curvature along its mode. DFT relaxations from its two sides gave the structures before and after it. Those could stop at 0.05 eV/Å, so either may be a shelf and no true minimum.", "top_above_the_reactants_eV": {"rev-vdW-DF2": 0.8, "r²SCAN+rVV10": 0.77, "optB88-vdW": 0.89, "RPBE": 1.2, "range": "0.43 eV, 47% of their mean size (0.12 eV without RPBE)"}, "reaction_energy_eV": {"rev-vdW-DF2": 0.14, "r²SCAN+rVV10": 0.03, "optB88-vdW": 0.22, "RPBE": 0.46, "range": "0.43 eV, 202% of their mean size (0.19 eV without RPBE)", "signs": "too near zero to tell"}, "rates": {"about": "By transition-state theory, at kT/h over the highest in free energy of the top and the two sides, with no tunnelling, diffusion or count of equivalent paths. Where two fragments meet, a constant is per site, and is to be multiplied by both coverages. The adsorbate's atoms vibrate harmonically on a rigid slab, with imaginary modes and those under 50 cm⁻¹ raised to that, which understates the entropy of what is loosely bound.", "°C": [200, 300, 400], "forward": {"rev-vdW-DF2_zero_point_change_to_the_top_eV": -0.17, "rev-vdW-DF2_prefactor_over_the_top_at_300_°C_per_s": "2.4e+12", "log10_rate_constant_per_s": {"rev-vdW-DF2": [5.6, 6.8, 7.7], "r²SCAN+rVV10": [5.9, 7.1, 7.9], "optB88-vdW": [4.7, 6.1, 7.1], "RPBE": [1.4, 3.3, 4.7], "range": [4.5, 3.8, 3.2], "range_without_RPBE": [1.2, 1.0, 0.8]}}, "backward": {"rev-vdW-DF2_zero_point_change_to_the_top_eV": -0.02, "rev-vdW-DF2_prefactor_over_the_top_at_300_°C_per_s": "4.6e+12", "log10_rate_constant_per_s": {"rev-vdW-DF2": [5.8, 7.0, 7.9], "r²SCAN+rVV10": [5.0, 6.3, 7.3], "optB88-vdW": [5.7, 7.0, 7.8], "RPBE": [5.1, 6.4, 7.4], "range": [0.8, 0.7, 0.6], "range_without_RPBE": [0.8, 0.7, 0.6]}}}, "in_rev-vdW-DF2": {"apart": {"CH2CHCHCHO*": "C to 1 Rh (×4); O to 1 Rh", "CH2CHCHCO*": "C to 1 Rh (×3); C to 2 Rh; O to 1 Rh", "H*": "H to 2 Rh"}, "along_the_path": {"before": {"eV_against_the_top_on_the_structures_mesh": -0.26, "parting_C8–H9_Å": 1.14, "bonded": "C to 1 Rh (×4); O to 1 Rh"}, "top": {"eV_against_the_top_on_the_structures_mesh": 0.0, "parting_C8–H9_Å": 1.6, "bonded": "C to 1 Rh (×3); C to 2 Rh; H to 1 Rh; O to 1 Rh"}, "after": {"eV_against_the_top_on_the_structures_mesh": -0.67, "parting_C8–H9_Å": 3.69, "bonded": "C to 1 Rh (×3); C to 2 Rh; H to 3 Rh; O to 1 Rh"}}, "at_the_top": {"bonds_to_the_slab_Å": {"C1–Rh(s)": [2.1], "C4–Rh(s)": [2.41, 2.5], "C6–Rh(s)": [2.12], "C8–Rh(s)": [2.06], "H9–Rh(s)": [1.67], "O10–Rh(s)": [2.09]}, "own_bonds_Å": {"C1–C4": 1.43, "C4–C6": 1.45, "C6–C8": 1.48, "C8–O10": 1.28}, "bader_charge_e": -0.49, "bader_charges_e": {"C1": -0.11, "C4": -0.08, "C6": -0.09, "C8": 0.65, "O10": -1.02}, "work_function_eV": {"clean": 5.15, "with_it": 4.7}, "d_band_centre_of_the_bonded_atoms_when_clean_eV": -1.76, "largest_move_of_a_slab_atom_Å": 0.12, "wavenumbers_cm-1": "733i 91 134 164 263 288 323 410 415 470 564 600 686 701 806 871 892 930 986 1093 1217 1271 1336 1377 1434 1542 2986 2992 3049 3070", "structure_Å": "C1 0.00 0.00 1.74; H2 0.54 0.90 1.44; H3 -0.84 0.18 2.42; C4 0.72 -1.22 1.93; H5 0.28 -1.93 2.63; C6 2.10 -1.53 1.59; H7 2.62 -2.16 2.32; C8 3.05 -0.75 0.77; H9 2.60 0.79 0.75; O10 4.28 -0.74 1.12; Rh(s) -0.77 -0.98 0.05; Rh(s) 1.32 -2.76 0.06; Rh(s) 2.75 -0.99 -1.25; Rh(s) 3.06 1.58 -0.65; Rh(s) 5.20 -0.14 -0.65"}}, "run_times": ["a search for a fragment's poses with the learned potential PET-MAD (82 atoms): 543 s on 16 vCPUs (AMD EPYC).", "a search for a step's saddles with the learned potential PET-MAD (82 atoms): 902 s on 16 vCPUs (AMD EPYC).", "rev-vdW-DF2 search for a saddle and its ends in our DFT code, with the learned potential PET-MAD choosing the steps (82 atoms): 935 s on 16 vCPUs (AMD EPYC).", "rev-vdW-DF2 relaxation of a slab in our DFT code (72 atoms): 34 s on 16 vCPUs (AMD EPYC).", "rev-vdW-DF2 single point on a slab in our DFT code, with a search for lower electronic states, 3 runs (72 to 82 atoms): 25 to 733 s each on 16 vCPUs (AMD EPYC, Intel Xeon).", "r²SCAN+rVV10 single point on a slab in our DFT code, with a search for lower electronic states, 2 runs (72 to 82 atoms): 122 to 197 s each on 16 vCPUs (AMD EPYC).", "optB88-vdW single point on a slab in our DFT code, with a search for lower electronic states, 2 runs (72 to 82 atoms): 38 to 125 s each on 16 vCPUs (AMD EPYC, Intel Xeon).", "RPBE single point on a slab in our DFT code, with a search for lower electronic states, 2 runs (72 to 82 atoms): 29 to 173 s each on 16 vCPUs (AMD EPYC, Intel Xeon).", "searches for saddles and their ends with a learned potential, and not DFT (82 atoms): 6 s on one shared H100.", "rev-vdW-DF2 force constants of an adsorbate by finite differences in our DFT code, 2 runs (82 atoms): 539 to 598 s each on 16 vCPUs (AMD EPYC)."]}